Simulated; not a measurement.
{"formula": "TlYHgS3", "space_group": "Cmcm", "property": "spin–orbit splittings at the band edges", "method": {"name": "r²SCAN with spin–orbit coupling", "program": "dft", "known_error": "In our tests on 11 semiconductors with no atom heavier than tellurium, r²SCAN's split-off energies were typically 5% under the measured ones (in Carrier and Wei, arXiv:cond-mat/0403409), while its gaps are usually too narrow, and its spin splittings have had only one test against measurement (Sakano et al., arXiv:1205.3005)."}, "notes": ["The bands, and so the gap, were made self-consistent with spin–orbit coupling, with no atom moved.", "The crystal has an inversion, which with time reversal keeps every level twofold, so no band's spins are split.", "Coordinates of k are in the reciprocal axes of the conventional cell.", "The remaining notes are on the crystal's structure and ground state.", "The gap in r²SCAN+rVV10 is typically 20 to 30% too narrow, by our tests."], "structure": {"cell": {"a": 4.068, "b": 14.41, "c": 10.647}, "sites": [["Tl", "4c", 0, 0.3033, 0.25], ["Y", "4a", 0, 0, 0], ["Hg", "4c", 0, 0.6072, 0.25], ["S", "4c", 0, 0.9542, 0.25], ["S", "8f", 0, 0.3714, 0.529]], "relaxed_in": "r²SCAN+rVV10", "starting_structure": "a calculated one from the Open Quantum Materials Database"}, "values": {"r²SCAN_gap_without_the_coupling_eV": 1.81, "r²SCAN_gap_with_the_coupling_eV": 1.72, "valence_top_at": "Γ", "conduction_bottom_at": "near k = (0.46, 0, 0.38)", "valence_spin_splitting_meV": 0, "valence_spin_splitting_coefficient_α_eV_Å": 0, "conduction_spin_splitting_meV": 0, "conduction_spin_splitting_coefficient_α_eV_Å": 0}, "ground_state": {"method": "r²SCAN+rVV10", "program": "dft", "energy_above_hull_meV_per_atom": 57, "magnetic_order": "none"}, "notes_on_the_results": {"notes": ["Without the coupling, neither edge is a threefold level that lies clear of the other bands, so no split-off energy is given."]}, "run_times": {"this_property": ["r²SCAN single point, 2 runs (12 atoms): 16 s (48 k-points) and 25 s (144 k-points) on 4 vCPUs (Intel Xeon).", "r²SCAN single point with band energies, 4 runs (12 atoms, 48 k-points): from 17 s (bands at 11 k-points) to 35 s (bands at 52 k-points) on 4 vCPUs (Intel Xeon), summing to 99 s.", "r²SCAN+SOC single point with band energies (12 atoms, 48 k-points, with a search for the band edges over many further k-points): 15 s on 16 vCPUs (Intel Xeon).", "Together these used 13 vCPU-minutes."]}}